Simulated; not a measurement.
{"molecule": "YEt2(NH2)", "what": "The cross section and rate for the ionisation of amidodiethylyttrium by electrons, with its polarisability, in the gas", "formula": "C4H12NY", "ligands": {"Et": "ethyl", "NH2": "amido"}, "about": "Each species is calculated as one molecule in vacuum, in its lowest form found. Molecules are chosen to fill series, and some have never been made.", "note": "YEt2(NH2) has 2 further Y–C contacts at a bonding distance (2.71 Å) and 2 further Y–H contacts at a bonding distance (2.39 Å).", "series": ["The ions of MEt2(NH2), in the gas", "The ions of Y(NH2)X2, in the gas", "The ions of YEt2X, in the gas", "The ions of YEt₃₋ₙ(NH2)ₙ, in the gas"], "method": {"structure": "The lowest form found of the neutral, a singlet, from starts that the learned potential OrbMol-v2 proposed. It was relaxed in ωB97X-D3(BJ), in PySCF.", "cross_section": "The binary-encounter-Bethe (BEB) model of Kim and Rudd (Phys. Rev. A 50, 3954), a formula with no fitted constant, on the binding and kinetic energies of Hartree–Fock orbitals from PySCF 2.15.1. Those are in def2-TZVP. The level with the largest share (100%) of the orbital that ωB97X-D3(BJ)'s ion lacks is moved to ωB97M-V's vertical ionisation energy, as is any that lies above that, and the others keep Hartree–Fock's energies, which are often too deep. The rates depend strongly on those levels, so they're rougher than the peak. It's the total over all the ions that a collision gives, but leaves out excitation followed by autoionisation. Orbitals of like energies are listed together. Atoms beyond Ne have that basis uncontracted, and SBKJC core potentials, after Huo and Kim (Chem. Phys. Lett. 319, 576). Ionisation from those cores is left out.", "on_G₀W₀'s_levels": "The same sum, on ωB97X-D3(BJ)'s orbitals in that basis, with their binding energies from PySCF's G₀W₀ (density-fitted, by analytic continuation), and with no level moved. Each estimates a band of the photoelectron spectrum, without spin–orbit coupling, though beyond about 20 eV a real band often breaks up into satellites. Levels that DFT puts deeper than 40 eV only keep DFT's energies, and are marked so. A level's make-up is Löwdin's, in the free atoms' orbitals.", "dipole_and_polarisability": "ωB97M-V without its VV10 term, in PySCF, with all electrons in x2c-TZVPPall and diffuse functions. The polarisability is the electronic part alone, from the dipole in small static fields."}, "checks_against_measurements": ["On 1 measured peak cross section of a transition metal's compound, BEB on Hartree–Fock's levels is off by 0.30 Å² (2.0%), but that is too few to judge. BEB on G₀W₀'s levels is off by 9.7%.", "The rates, and the cross sections away from the peak, aren't checked.", "On 23 measured first photoelectron bands of transition metals' compounds (mostly closed shells), G₀W₀ is off by a mean of 0.25 eV (2.6%) and at most 0.7 eV, which passes the limit of 5% that was set beforehand. Their deeper levels aren't checked.", "On 16 measured polarisabilities (of hydrides, halides, three metallocenes and OsO4), ωB97M-V is off by a mean of 0.31 Å³ (3.6%), which passes the limit of 6% that was set beforehand, as do its trends. It had no case like this one, so this counts as unchecked."], "vertical_ionisation_energy_eV": {"ωB97M-V": 7.85, "PBE0-D3(BJ)": 7.48, "r²SCAN-D4": 7.29, "B2GP-PLYP-D3(BJ)": 7.64, "CCSD(T)": 7.82}, "Hartree–Fock_orbitals_[binding_eV,kinetic_eV,electrons]": [[8.6, 31.0, 2, "moved to the ionisation energy"], [8.9, 29.7, 2], [9.8, 36.4, 2], [12.9, 27.3, 2], [13.0, 34.4, 4], [13.7, 30.9, 4], [15.6, 26.5, 2], [15.9, 25.0, 2], [16.1, 29.1, 4], [16.4, 23.4, 2], [22.0, 32.9, 4], [27.2, 34.9, 4], [28.5, 49.0, 2], [34.7, 35.5, 6], [59.7, 24.3, 2], [304.8, 435.9, 8], [421.5, 601.9, 2]], "BEB_cross_section_Å²": {"8 eV": 0.0335, "10 eV": 0.755, "12 eV": 1.84, "15 eV": 3.82, "20 eV": 7.9, "30 eV": 13.5, "50 eV": 18.0, "70 eV": 18.9, "100 eV": 18.3, "200 eV": 14.3, "500 eV": 8.34, "1000 eV": 5.03}, "its_peak": {"eV": 72, "Å²": 18.9}, "BEB_rate_coefficient_for_Maxwellian_electrons_m³_per_s": {"kT = 2 eV": {"value": 9.6e-16, "with_the_methods'_highest_and_lowest_ionisation_energies": [9.6e-16, 1.2e-15]}, "kT = 3 eV": {"value": 5.9e-15, "with_the_methods'_highest_and_lowest_ionisation_energies": [5.9e-15, 6.8e-15]}, "kT = 5 eV": {"value": 3.1e-14, "with_the_methods'_highest_and_lowest_ionisation_energies": [3.1e-14, 3.4e-14]}, "kT = 10 eV": {"value": 1.4e-13, "with_the_methods'_highest_and_lowest_ionisation_energies": [1.4e-13, 1.5e-13]}}, "on_G₀W₀'s_levels": {"G₀W₀_levels_[binding_eV,kinetic_eV,electrons,make-up]": [[7.9, 31.7, 2, "68% C 2p"], [8.2, 30.4, 2, "70% C 2p"], [8.9, 37.2, 2, "86% N 2p"], [11.7, 42.2, 2, "65% N 2p"], [12.2, 28.0, 4, "50% C 2p, 44% H 1s"], [12.8, 31.6, 4, "72% C 2p, 24% H 1s"], [14.7, 26.4, 4, "62% C 2p, 31% H 1s"], [15.1, 31.8, 2, "42% N 2p, 33% H 1s"], [15.2, 27.7, 2, "43% C 2p, 32% H 1s"], [15.3, 23.8, 2, "61% C 2p, 32% H 1s"], [19.5, 33.8, 4, "38% C 2s, 35% H 1s"], [23.7, 35.7, 4, "56% C 2s, 30% H 1s"], [24.7, 49.7, 2, "57% N 2s, 30% H 1s"], [31.3, 35.5, 6, "95% Y 4p"], [52.7, 24.4, 2, "96% Y 4s", "DFT's"], [279.0, 435.5, 8, "99% C 1s", "DFT's"], [390.4, 601.4, 2, "100% N 1s", "DFT's"]], "BEB_cross_section_Å²": {"8 eV": 0.0289, "10 eV": 1.09, "12 eV": 2.31, "15 eV": 4.86, "20 eV": 9.58, "30 eV": 15.8, "50 eV": 20.6, "70 eV": 21.3, "100 eV": 20.4, "200 eV": 15.9, "500 eV": 9.16, "1000 eV": 5.51}, "its_peak": {"eV": 68, "Å²": 21.3}, "BEB_rate_coefficient_for_Maxwellian_electrons_m³_per_s": {"kT = 2 eV": 1.3e-15, "kT = 3 eV": 7.5e-15, "kT = 5 eV": 3.8e-14, "kT = 10 eV": 1.7e-13}, "agreement": "Its first level, at 7.87 eV, is within 1% of ωB97M-V's vertical ionisation energy. Its peak is 13% above that on Hartree–Fock's levels, and its rate at kT = 3 eV is 28% above theirs."}, "in_ωB97M-V": {"dipole_moment_D": 1.39, "mean_polarisability_Å³": 15.5}, "atoms_in_ωB97X-D3(BJ)_Å": "Y 0.000 0.000 0.000; C 0.583 -1.571 -2.125; C 0.617 -0.040 -2.254; H 1.551 -1.982 -1.787; H -0.174 -1.950 -1.375; H 0.297 -2.131 -3.032; H -0.165 0.303 -2.955; H 1.592 0.294 -2.642; C 1.492 -1.507 1.684; C 1.572 0.027 1.730; H 2.205 -1.940 0.960; H 0.479 -1.903 1.370; H 1.648 -2.033 2.641; H 1.192 0.402 2.697; H 2.615 0.363 1.622; N -2.068 0.336 0.488; H -2.463 0.472 1.413; H -2.838 0.449 -0.163", "run_times": ["ωB97X-D3(BJ) relaxations of a neutral species, with its vibrations, and its single points in four functionals and with spin–orbit coupling, and its ions at that structure, its Hartree–Fock orbitals and its dipole in small fields, in PySCF (18 atoms): 792 s on 8 vCPUs (AMD EPYC).", "ωB97X-D3(BJ) single points of a neutral and its cation, with the neutral's Hartree–Fock orbitals and G0W0 levels, in PySCF (18 atoms): 74 s on 8 vCPUs (AMD EPYC)."]}